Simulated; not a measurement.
{"formula": "Ta2NiRh", "space_group": "I4/mmm", "property": "plasma frequency and Fermi velocity", "method": {"name": "r²SCAN", "program": "The DFT code and BoltzTraP2 26.3.1", "known_error": "In our tests on 28 metals, its plasma frequencies missed the measured ones by 13% in the median and were mostly too high, most of all in the magnets Fe and FeSn, at 1.7 and 2.6 times the measured."}, "notes": ["BoltzTraP2 interpolated the bands from 301 irreducible k-points. The sums over the Fermi surface are at 300 K, without spin–orbit coupling. The plasma frequency is Drude's, unscreened. All electrons are taken to have one mean free path λ, which isn't calculated. Correlations that make electrons heavier are left out."], "values": {"plasma_frequency_eV": 6.17, "rms_fermi_velocity_1e5_m_per_s": 5.5, "resistivity_times_mean_free_path_1e-16_ohm_m2": 7.56, "lowest_plasma_frequency_eV": 6.01, "highest_plasma_frequency_eV": 6.48, "resistivity_times_mean_free_path_along_best_axis_1e-16_ohm_m2": 6.86, "resistivity_times_mean_free_path_along_worst_axis_1e-16_ohm_m2": 7.97}, "structure": {"cell": {"a": 3.928, "c": 7.698}, "sites": [["Ta", "4d", 0, 0.5, 0.25], ["Ni", "2a", 0, 0, 0], ["Rh", "2b", 0, 0, 0.5]], "relaxed_in": "r²SCAN", "starting_structure": "a calculated one from the Alexandria database"}, "ground_state": {"method": "r²SCAN", "program": "dft", "energy_above_hull_meV_per_atom": 94, "magnetic_order": "none"}, "notes_on_the_results": {"notes": ["The plasma frequency is 6.01 eV in the ab plane and 6.48 along c, with a root mean square of 6.17. On their own k-mesh, these sums have 0.71 states per eV and atom at the Fermi level.", "The resistivity times λ is 7.97 × 10⁻¹⁶ Ω m² in the ab plane and 6.86 along c, with a harmonic mean of 7.56."]}, "run_times": {"this_property": ["r²SCAN single point with band energies, 3 runs (4 atoms, 800 k-points): from 9 s (bands at 114 k-points) to 19 s (bands at 320 k-points) on 4 vCPUs (Intel Xeon), summing to 42 s.", "BoltzTraP2, band interpolation and Boltzmann transport, 2 runs (4 atoms, 5 bands): 9 s (114 irreducible k-points) and 12 s (301 irreducible k-points) on 4 vCPUs (AMD EPYC).", "Together these used 4.2 vCPU-minutes."]}}